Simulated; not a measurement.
{"formula": "Ca5LaZn6", "space_group": "Cmmm", "property": "electric field gradients and quadrupole couplings", "method": {"name": "r²SCAN", "program": "dft", "known_error": "In our tests on 74 crystals, 83 quadrupole couplings of various elements lay typically 10% from the measured ones, and within 25% four times in five, though small ones can be far off."}, "caution": "Some of these results are doubtful; see the notes after them.", "structure": {"cell": {"a": 5.199, "b": 15.562, "c": 7.351}, "sites": [["Ca", "2a", 0, 0, 0], ["Ca", "4i", 0, 0.3349, 0], ["Ca", "4j", 0, 0.3309, 0.5], ["La", "2d", 0, 0, 0.5], ["Zn", "4l", 0, 0.5, 0.2559], ["Zn", "8n", 0, 0.1676, 0.2495]], "relaxed_in": "r²SCAN", "starting_structure": "a calculated one from the Alexandria database"}, "values": {"sites": null}, "ground_state": {"method": "r²SCAN", "program": "dft", "energy_above_hull_meV_per_atom": 20, "magnetic_order": "none"}, "notes_on_the_results": {"notes": ["The gradients are for atoms at rest. Vzz is the tensor's principal value of largest size, in 10²¹ V/m², and η its asymmetry. C_Q is the size of eQVzz/h, for ¹³⁹La, which has spin 7/2 and Q = +206 mb (Stone, IAEA, INDC(NDS)-0833, 2021). A site's number counts its element's sites in the structure's order. None is given as a value, since a gradient at La didn't settle.", "The gradient at La didn't settle, since its Vzz of about −0.73 changes by 0.20 on a coarser mesh of k-points.", "Vzz at other sites: Ca1 −0.50, Ca2 +0.02, Ca3 +0.16, Zn1 +0.43, Zn2 +0.16. Vzz at Zn2 is unsure, since it changes much with the k-points.", "At another element's site that isn't called unsure, a coarser mesh of k-points may change the gradient by up to a quarter, or by 0.04 × 10²¹ V/m² where it is small."]}, "run_times": {"this_property": ["r²SCAN single point with electric field gradients, 2 runs (12 atoms): 14 s (320 k-points) and 20 s (576 k-points) on 16 vCPUs (AMD EPYC)."]}}